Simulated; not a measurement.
{"material": "amorphous SiO₂/largely crystalline HfO₂ with an oxide layer of 75% Sn and 25% Li", "family": "dipole layers between amorphous silica and largely crystalline hafnia", "design": {"dopant": "Sn", "codopant": "Li", "share": 25}, "added_cations_1e14_per_cm2": {"Li": 1.81, "Sn": 5.44}, "method": "Learned potentials made this structure. NEP89 quenched the two films, and PET-MAD relaxed them, and then, with every mass set to 25 u, melted the middle of the stack at 5000 K, held it at 3200 K for 4.5 ps, cooled it to 1400 K in 9 ps and then to 100 K, and relaxed it. r²SCAN at 500 eV (PAW, Γ point, dipole correction) then relaxed it for up to 12 steps, towards 0.12 eV/Å. Atoms tagged 0 stayed where the potentials put them, and those tagged 2 moved as one body. The undoped stacks' and crystalline oxides' values were calculated beforehand in the DFT code, with the same PAW files. A threshold shift is the vacuum step of a blank, which is the same stack with a layer of HfO₂, less this stack's.", "check_against_measurements": "This method missed its check: for six elements, differences between mean shifts were 0.32 V off, where 0.25 was allowed and predicting no change gives 0.44. That supports a large change's direction, and not its size. The other quantities are unchecked. No measured shift was compared for Li. No measured shift was compared for Sn.", "limits": "There is no silicon channel, gate metal or fixed charge, and the layer was put at the interface by hand. The potentials have no explicit long-range electrostatics. PET-MAD's energies favour large dipoles more than r²SCAN's do, so it probably exaggerates differences between layers. The slab's free faces can set its gap. The melt's height is fixed by an assumed volume for each oxide, which the added thickness mostly repeats.", "note": "This is one small glass. Its step scatters from glass to glass by 0.6 to 1.2 V, depending on the layer, so only the mean of many is a prediction. A state's shares are as the DFT code divides it among the atoms, and another division would give other shares.", "zero_of_the_shifts": "The blank only adds HfO₂ to HfO₂, which should shift nothing, yet its vacuum step lies 0.26 ± 0.05 V from that of the stack with no layer, for an unknown cause. So the zero of these shifts is unsure by about that much, and those from the blank were mostly more negative than the measured ones.", "threshold_shift_of_all_cells_V": {"mean": -0.307, "standard_error": 0.076, "cells": 122, "mean_from_the_stack_with_no_layer": -0.059}, "r2SCAN": {"vacuum_step_hafnia_less_silica_eV": -0.328, "slab_gap_eV": 1.868, "highest_filled_state_shares": {"O": 0.96, "Si": 0.0, "Hf": 0.04, "Sn": 0.0, "Li": 0.0}, "lowest_empty_state_shares": {"O": 0.54, "Si": 0.01, "Hf": 0.05, "Sn": 0.4, "Li": 0.01}, "threshold_shift_V": -1.068, "largest_force_left_eV_per_angstrom": 0.039, "dopants": {"Li": {"effective_coordination_number": 2.74, "oxygen_bond_angstrom": 1.98, "share_of_its_oxygens_on_Si": 0.0, "share_of_its_oxygens_on_Hf": 1.0}, "Sn": {"effective_coordination_number": 5.03, "oxygen_bond_angstrom": 2.035, "share_of_its_oxygens_on_Si": 0.16, "share_of_its_oxygens_on_Hf": 0.84}}, "Si_O_Si_bridges": 45, "oxygens_on_one_Si": 6, "O_O_bonds": 0}, "structure_from_the_learned_potentials": {"cell_angstrom": [10.5, 10.5, 29.0], "elements": "O O Si O Si O O O O O Si Si O O O O O O O Si O O Si O O O O O Si O O O O Si O Si O Si O O Si O O O Si O O O Si O Si Si Si Si Si O O O O O O O O O Si Si Si Si O Si O Si O O O Hf O O O O O O O Hf Hf O O O O O Hf Hf O O O O O O Hf Hf O O Hf O Hf O O Hf Hf O Hf Hf O O Hf O Hf O O Hf O O O O O O Hf O Hf O O Hf O O O Hf O Hf Hf O O Hf Hf O O O O O Sn Li Sn O O Li O Sn O Sn Sn O O O Sn O O", "tags": "111011001000011111000100110010101011101010011011010000000011000001111111212212121112222111212211112111111221122112221222212122221122111211222112111111111111111111111", "positions_angstrom": [[2.437, 3.46, 11.996], [10.191, 4.637, 9.514], [1.157, 0.642, 9.233], [2.556, 7.418, 8.752], [1.877, 1.963, 11.892], [8.637, 2.276, 13.711], [2.048, 0.667, 7.925], [3.734, 3.728, 5.992], [10.218, 1.223, 8.811], [0.396, 8.59, 7.708], [4.088, 7.032, 8.402], [5.14, 9.681, 6.873], [4.251, 5.845, 7.315], [2.836, 0.859, 12.618], [4.086, 4.927, 15.539], [7.929, 4.374, 12.638], [0.242, 7.264, 9.94], [0.685, 5.442, 11.748], [7.866, 5.01, 7.603], [4.957, 4.532, 6.676], [5.914, 10.472, 8.075], [8.106, 0.035, 9.498], [1.022, 4.642, 8.566], [4.654, 8.32, 7.612], [5.345, 10.493, 11.965], [6.37, 8.833, 10.196], [7.579, 8.41, 7.903], [7.849, 2.363, 8.342], [8.091, 3.789, 14.125], [9.134, 9.117, 5.831], [9.105, 10.489, 12.372], [1.551, 3.405, 7.654], [7.107, 4.238, 10.005], [1.189, 8.236, 9.056], [7.068, 8.55, 12.774], [10.137, 5.913, 10.577], [4.639, 0.077, 17.69], [7.139, 3.821, 8.422], [3.356, 5.808, 11.842], [9.204, 5.132, 5.46], [2.151, 4.896, 11.306], [6.347, 9.361, 5.798], [3.873, 10.435, 6.2], [2.215, 4.86, 9.668], [5.928, 8.996, 11.742], [7.524, 7.031, 5.716], [6.027, 5.794, 11.843], [1.746, 1.65, 10.338], [2.306, 0.413, 6.342], [1.296, 9.641, 9.857], [7.704, 5.474, 6.054], [7.001, 9.549, 8.898], [0.225, 5.644, 5.847], [2.143, 3.384, 6.112], [7.676, 8.526, 6.278], [5.615, 3.677, 7.893], [6.231, 4.824, 5.648], [2.024, 1.841, 5.608], [4.828, 6.55, 9.723], [8.93, 2.129, 10.927], [0.423, 7.21, 5.391], [0.58, 5.734, 7.441], [1.295, 9.807, 5.676], [1.266, 4.502, 5.283], [0.193, 8.676, 6.116], [4.694, 6.529, 11.33], [7.403, 5.122, 11.325], [8.748, 1.499, 9.415], [8.606, 6.17, 10.985], [9.338, 1.559, 12.412], [4.352, 0.104, 14.493], [4.442, 0.787, 13.022], [9.277, 6.926, 21.882], [2.158, 0.187, 16.701], [7.528, 9.679, 23.656], [5.78, 8.39, 23.276], [4.356, 0.796, 20.009], [2.282, 4.406, 21.693], [2.637, 8.952, 18.85], [4.031, 1.996, 23.715], [7.443, 0.043, 14.868], [6.643, 3.917, 14.949], [8.574, 8.314, 15.811], [9.284, 3.148, 23.281], [0.529, 0.562, 22.182], [5.785, 4.398, 21.696], [0.533, 1.996, 23.71], [9.153, 4.574, 15.067], [9.955, 10.498, 17.799], [8.515, 4.604, 18.091], [9.278, 8.391, 23.275], [9.475, 9.661, 19.591], [4.025, 9.68, 23.65], [7.529, 7.239, 23.703], [3.888, 6.21, 20.128], [5.681, 8.094, 18.899], [0.635, 5.721, 19.979], [6.472, 2.439, 18.684], [7.529, 5.807, 22.176], [8.675, 9.131, 13.748], [4.892, 4.336, 18.212], [0.473, 1.829, 12.719], [2.898, 4.71, 17.138], [5.309, 2.177, 16.356], [1.051, 1.355, 18.261], [4.027, 7.241, 23.702], [4.029, 4.436, 23.648], [2.1, 7.211, 19.653], [6.854, 3.778, 17.261], [0.525, 9.682, 23.647], [4.028, 5.809, 22.176], [9.372, 6.357, 19.174], [0.19, 8.092, 19.689], [7.533, 1.994, 23.717], [4.03, 0.562, 22.188], [0.531, 4.437, 23.644], [5.857, 10.007, 19.483], [5.783, 9.649, 21.698], [2.28, 6.929, 21.878], [5.784, 3.144, 23.283], [2.282, 1.676, 21.894], [7.635, 0.141, 20.058], [5.779, 6.923, 21.886], [2.866, 6.59, 17.804], [2.277, 9.652, 21.692], [9.282, 4.401, 21.693], [2.282, 3.148, 23.279], [5.782, 1.673, 21.901], [8.92, 0.64, 16.221], [7.147, 10.158, 17.428], [9.28, 1.677, 21.897], [7.531, 0.56, 22.189], [2.685, 2.78, 18.048], [8.364, 8.113, 18.745], [1.176, 4.738, 16.282], [2.278, 8.393, 23.272], [1.73, 8.112, 15.836], [4.557, 2.076, 18.45], [0.528, 5.811, 22.171], [7.534, 4.435, 23.651], [9.273, 9.652, 21.696], [5.649, 6.057, 19.25], [3.121, 8.861, 17.008], [0.53, 7.241, 23.698], [5.239, 8.484, 16.148], [10.276, 10.4, 14.823], [8.259, 2.463, 16.589], [4.643, 8.014, 11.943], [5.726, 0.076, 15.943], [9.468, 3.125, 20.185], [4.63, 3.216, 14.729], [7.474, 5.893, 20.041], [10.06, 6.428, 17.315], [5.215, 6.456, 15.669], [0.482, 0.557, 20.025], [7.083, 8.072, 17.178], [10.004, 7.628, 13.763], [10.455, 7.29, 15.626], [9.971, 3.879, 16.821], [2.712, 2.561, 14.875], [5.076, 2.282, 13.076], [10.498, 2.954, 18.592], [1.476, 1.037, 14.996], [6.425, 6.13, 17.243], [0.22, 1.981, 16.259]]}, "structure_after_r2SCAN": {"cell_angstrom": [10.5, 10.5, 29.0], "elements": "O O Si O Si O O O O O Si Si O O O O O O O Si O O Si O O O O O Si O O O O Si O Si O Si O O Si O O O Si O O O Si O Si Si Si Si Si O O O O O O O O O Si Si Si Si O Si O Si O O O Hf O O O O O O O Hf Hf O O O O O Hf Hf O O O O O O Hf Hf O O Hf O Hf O O Hf Hf O Hf Hf O O Hf O Hf O O Hf O O O O O O Hf O Hf O O Hf O O O Hf O Hf Hf O O Hf Hf O O O O O Sn Li Sn O O Li O Sn O Sn Sn O O O Sn O O", "tags": "111011001000011111000100110010101011101010011011010000000011000001111111212212121112222111212211112111111221122112221222212122221122111211222112111111111111111111111", "positions_angstrom": [[2.462, 3.449, 11.944], [10.189, 4.63, 9.507], [1.118, 0.632, 9.204], [2.556, 7.418, 8.752], [1.943, 1.938, 11.828], [8.696, 2.21, 13.635], [2.048, 0.667, 7.925], [3.734, 3.728, 5.992], [10.17, 1.127, 8.703], [0.396, 8.59, 7.708], [4.088, 7.032, 8.402], [5.14, 9.681, 6.873], [4.251, 5.845, 7.315], [3.0, 0.822, 12.324], [4.117, 4.811, 15.512], [7.928, 4.327, 12.61], [0.246, 7.258, 9.943], [0.681, 5.42, 11.74], [7.866, 5.01, 7.603], [4.957, 4.532, 6.676], [5.914, 10.472, 8.075], [8.056, 0.052, 9.549], [1.022, 4.642, 8.566], [4.654, 8.32, 7.612], [5.51, 10.495, 11.871], [6.385, 8.752, 10.148], [7.579, 8.41, 7.903], [7.849, 2.363, 8.342], [8.128, 3.706, 14.077], [9.134, 9.117, 5.831], [9.193, 10.432, 12.289], [1.551, 3.405, 7.654], [7.104, 4.231, 10.001], [1.189, 8.236, 9.056], [7.121, 8.479, 12.706], [10.135, 5.905, 10.574], [4.692, -0.032, 17.599], [7.139, 3.821, 8.422], [3.34, 5.829, 11.842], [9.204, 5.132, 5.46], [2.154, 4.894, 11.299], [6.347, 9.361, 5.798], [3.873, 10.435, 6.2], [2.214, 4.875, 9.659], [5.98, 8.961, 11.695], [7.524, 7.031, 5.716], [6.017, 5.773, 11.842], [1.606, 1.708, 10.286], [2.306, 0.413, 6.342], [1.292, 9.646, 9.851], [7.704, 5.474, 6.054], [7.001, 9.549, 8.898], [0.225, 5.644, 5.847], [2.143, 3.384, 6.112], [7.676, 8.526, 6.278], [5.615, 3.677, 7.893], [6.231, 4.824, 5.648], [2.024, 1.841, 5.608], [4.815, 6.535, 9.724], [9.046, 2.111, 10.888], [0.423, 7.21, 5.391], [0.58, 5.734, 7.441], [1.295, 9.807, 5.676], [1.266, 4.502, 5.283], [0.193, 8.676, 6.116], [4.692, 6.528, 11.332], [7.399, 5.109, 11.324], [8.755, 1.483, 9.394], [8.604, 6.156, 10.983], [9.432, 1.501, 12.362], [4.443, 0.044, 14.334], [4.541, 0.775, 12.884], [9.403, 6.82, 21.797], [2.22, 0.143, 16.623], [7.654, 9.573, 23.57], [5.906, 8.284, 23.191], [4.46, 0.697, 19.929], [2.408, 4.3, 21.607], [2.717, 8.915, 18.799], [4.157, 1.89, 23.629], [7.485, -0.032, 14.78], [6.69, 3.818, 14.912], [8.638, 8.298, 15.761], [9.41, 3.042, 23.195], [0.655, 0.456, 22.096], [5.911, 4.292, 21.61], [0.659, 1.89, 23.624], [9.214, 4.473, 14.998], [10.024, 10.422, 17.73], [8.568, 4.514, 18.005], [9.404, 8.285, 23.189], [9.586, 9.571, 19.513], [4.151, 9.574, 23.565], [7.655, 7.133, 23.617], [3.994, 6.105, 20.033], [5.793, 8.021, 18.847], [0.769, 5.648, 19.865], [6.529, 2.285, 18.593], [7.655, 5.701, 22.09], [8.724, 9.088, 13.66], [5.0, 4.237, 18.158], [0.576, 1.724, 12.726], [3.001, 4.661, 17.17], [5.321, 2.057, 16.265], [1.109, 1.3, 18.195], [4.152, 7.135, 23.616], [4.155, 4.33, 23.562], [2.215, 7.168, 19.614], [6.923, 3.664, 17.189], [0.651, 9.576, 23.561], [4.154, 5.704, 22.09], [9.48, 6.27, 19.078], [0.287, 7.992, 19.573], [7.659, 1.888, 23.632], [4.156, 0.456, 22.103], [0.657, 4.331, 23.558], [5.979, 9.949, 19.392], [5.909, 9.543, 21.612], [2.406, 6.823, 21.793], [5.91, 3.039, 23.197], [2.408, 1.571, 21.808], [7.761, 0.042, 19.971], [5.905, 6.817, 21.8], [2.966, 6.586, 17.723], [2.403, 9.546, 21.607], [9.408, 4.296, 21.607], [2.408, 3.042, 23.193], [5.908, 1.567, 21.815], [8.945, 0.535, 16.181], [7.193, 10.071, 17.338], [9.406, 1.571, 21.811], [7.657, 0.454, 22.104], [2.753, 2.708, 18.015], [8.484, 8.02, 18.62], [1.32, 4.549, 16.284], [2.404, 8.287, 23.186], [1.762, 8.097, 15.778], [4.61, 1.968, 18.375], [0.654, 5.706, 22.085], [7.66, 4.329, 23.565], [9.399, 9.546, 21.61], [5.766, 5.984, 19.195], [3.191, 8.788, 16.967], [0.656, 7.135, 23.612], [5.292, 8.391, 16.063], [10.304, 10.306, 14.774], [8.294, 2.353, 16.516], [4.668, 8.022, 11.93], [5.756, -0.028, 15.835], [9.522, 3.008, 20.131], [4.64, 3.113, 14.677], [7.605, 5.83, 19.959], [10.129, 6.275, 17.176], [5.258, 6.356, 15.61], [0.587, 0.461, 19.942], [7.141, 7.988, 17.111], [10.019, 7.559, 13.696], [10.493, 7.31, 15.568], [10.045, 3.83, 16.75], [2.742, 2.396, 14.63], [5.151, 2.278, 12.998], [10.531, 2.866, 18.524], [1.473, 0.96, 14.942], [6.479, 6.06, 17.169], [0.241, 1.916, 16.184]]}, "run_times": ["melt and quench of 2 cells with the learned potential PET-MAD, 64 runs (165 atoms): 2,043 to 7,352 s each on 4 vCPUs (AMD EPYC, Intel Xeon).", "r²SCAN relaxation, 126 runs (165 atoms): 115 to 735 s each on 16 vCPUs (AMD EPYC, Intel Xeon).", "HSE06 single point, 3 runs (165 atoms): 440 to 572 s each on 16 vCPUs (AMD EPYC)."]}